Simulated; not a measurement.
{"formula": "LaNi12", "space_group": "I4/mmm", "property": "electric field gradients and quadrupole couplings", "method": {"name": "r²SCAN", "program": "our DFT code", "known_error": "In our tests on 74 crystals, none a known magnet or with a U, 83 quadrupole couplings lay typically 10% from the measured ones, but small ones can be far off, and in four salts with nearly degenerate d orbitals Fe's Mössbauer splittings were mostly 1.6 to 3 times too large."}, "notes": ["The gradients are for atoms at rest. Vzz is the tensor's principal value of largest size. A coupling is the size of eQVzz/h, for the isotope's tabulated quadrupole moment Q (Stone, IAEA, INDC(NDS)-0833, 2021). A site's number counts its element's sites in the structure's order.", "The gradients are those of the magnetic state, whose order, uneven filling of the orbitals or slight distortion can give a site a gradient or an asymmetry that the structure's symmetry forbids. Where it makes a site's atoms differ, the largest is given. An NQR line leaves out the hyperfine field of that order, which would split it.", "The remaining notes are on the crystal's structure and ground state.", "r²SCAN can give a metal moments that are too large, or that the real one lacks, and can choose the wrong order."], "caution": "Some of these results are doubtful; see the notes after them.", "values": {"sites": {"La": {"Vzz_1e21_V_per_m2": 1.17, "asymmetry": 0.0, "Vzz_axis": "along c", "isotope": "139La", "quadrupole_coupling_size_MHz": 5.84, "highest_NQR_line_MHz": 1.25}, "Ni1": {"Vzz_1e21_V_per_m2": 2.07, "asymmetry": 0.53, "isotope": "61Ni", "quadrupole_coupling_size_MHz": 8.12, "highest_NQR_line_MHz": 4.25}, "Ni2": {"Vzz_1e21_V_per_m2": -2.61, "asymmetry": 0.86, "isotope": "61Ni", "quadrupole_coupling_size_MHz": 10.2, "highest_NQR_line_MHz": 5.72}, "Ni3": {"Vzz_1e21_V_per_m2": -1.59, "asymmetry": 0.38, "isotope": "61Ni", "quadrupole_coupling_size_MHz": 6.22, "highest_NQR_line_MHz": 3.18}}}, "structure": {"cell": {"a": 8.26, "c": 4.665}, "sites": [["La", "2a", 0, 0, 0], ["Ni", "8f", 0.25, 0.25, 0.25], ["Ni", "8i", 0.3573, 0, 0], ["Ni", "8j", 0.2643, 0.5, 0]], "relaxed_in": "r²SCAN", "starting_structure": "a calculated one from the Alexandria database"}, "ground_state": {"method": "r²SCAN", "program": "our DFT code", "energy_above_hull_meV_per_atom": 59, "magnetic_order": "ferromagnetic"}, "notes_on_the_results": {"notes": ["The gradient at Ni1, Ni2 and Ni3 is less sure than the known error says. In our repeats of gradients over 0.3 × 10²¹ V/m² that passed our other checks, our DFT code's and VASP's sizes differed by over a quarter at 17 of 48 sites of Ni and 12 of 44 of Ir, against 4% of all others.", "At Ni1, Ni2 and Ni3, a coarser mesh of k-points may change the gradient by up to a quarter, or by 0.04 × 10²¹ V/m² where it is small.", "Where the asymmetry is near 1, Vzz's sign and axis say little.", "The remaining notes are on the crystal's structure and ground state.", "In its magnetic order, a distortion shifts atoms by up to 0.02 Å, which is averaged out in the structure that is given."]}, "run_times": {"this_property": ["Our DFT code, r²SCAN single point with electric field gradients, 2 runs (13 atoms, spin-polarised): 64 s (648 k-points) and 2.2 min (1,215 k-points) on 16 vCPUs (AMD EPYC)."]}}